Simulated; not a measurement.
{"formula": "La3RhBi", "space_group": "Cmcm", "property": "plasma frequency and Fermi velocity", "method": {"name": "r²SCAN+rVV10", "program": "The DFT code and BoltzTraP2 26.3.1", "known_error": "In our tests on 28 metals, its plasma frequencies missed the measured ones by 13% in the median and were mostly too high, most of all in the magnets Fe and FeSn, at 1.7 and 2.6 times the measured."}, "notes": ["BoltzTraP2 interpolated the bands from 810 irreducible k-points. The sums over the Fermi surface are at 300 K, without spin–orbit coupling. The plasma frequency is Drude's, unscreened. All electrons are taken to have one mean free path λ, which isn't calculated. Correlations that make electrons heavier are left out.", "These are the figures of the magnetic order that is given, and can change much with that order.", "The remaining notes are on the crystal's structure and ground state.", "r²SCAN+rVV10 can give a metal moments that are too large, or that the real one lacks, and can choose the wrong order."], "caution": "The crystal's structure or ground state is in some doubt; see the notes after the results.", "values": {"plasma_frequency_eV": 2.3, "rms_fermi_velocity_1e5_m_per_s": 2.63, "resistivity_times_mean_free_path_1e-16_ohm_m2": 26.9, "lowest_plasma_frequency_eV": 2.15, "highest_plasma_frequency_eV": 2.52, "resistivity_times_mean_free_path_along_best_axis_1e-16_ohm_m2": 22.8, "resistivity_times_mean_free_path_along_worst_axis_1e-16_ohm_m2": 30.3, "spin_polarisation_of_current_percent": -6}, "structure": {"cell": {"a": 4.49, "b": 12.553, "c": 10.983}, "sites": [["La", "4c", 0, 0.0489, 0.25], ["La", "8f", 0, 0.3545, 0.0412], ["Rh", "4a", 0, 0, 0], ["Bi", "4c", 0, 0.7554, 0.25]], "relaxed_in": "r²SCAN+rVV10", "starting_structure": "a calculated one from the Open Quantum Materials Database"}, "ground_state": {"method": "r²SCAN+rVV10", "program": "dft", "energy_above_hull_meV_per_atom": 65, "magnetic_order": "ferromagnetic", "kind_of_order_is_decided_in_this_method": false}, "notes_on_the_results": {"notes": ["The plasma frequency is 2.52 eV along c, 2.20 along b and 2.15 along a, with a root mean square of 2.30.", "The resistivity times λ is 22.8 × 10⁻¹⁶ Ω m² along c, 28.9 along b and 30.3 along a, with a harmonic mean of 26.9.", "The mean plasma frequency is 1.58 eV for the majority spin and 1.67 eV for the minority spin, which add in squares. In these sums the two spins have 0.54 and 0.36 states per eV and atom, with root-mean-square velocities of 2.34 and 3.01 × 10⁵ m/s. With one relaxation time, the current's spin polarisation is 6%, in favour of the minority spin.", "The remaining notes are on the crystal's structure and ground state.", "The crystal lies 65 meV per atom above another structure of this formula, one from Alexandria in space group Pnma.", "The magnetic order is undecided, since a rougher run with opposed spins, which are slight within the atomic spheres, ended near or below parallel spins and wasn't followed up."]}, "run_times": {"this_property": ["r²SCAN+rVV10 single point with band energies, 8 runs (10 atoms, 288 k-points, spin-polarised): from 36 s (bands at 66 k-points) to 69 s (bands at 320 k-points) on 16 vCPUs, summing to 7.6 min.", "BoltzTraP2, band interpolation and Boltzmann transport, 4 runs (10 atoms, 14 bands): from 4 s (66 irreducible k-points) to 7 s (810 irreducible k-points) on 4 vCPUs (Intel Xeon), summing to 19 s.", "Together these used 2.0 vCPU-hours."]}}